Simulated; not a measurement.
{"series": "the reactions of one O vacancy (at O222, a vacancy of O) in a stack of amorphous HfO₂ on amorphous SiO₂, by the reagent", "what_changes": "the reagent", "about": "These values are gathered from the members' own records, and the series may have further members that aren't given here. A pair of members is compared in the methods that have both. The methods disagree on it if two put it in opposite orders, each by more than any stated margin, and it's otherwise too close to tell if one is within that margin. Signs are counted likewise. A percentage is null where the mean size is within the margin. Agreement between methods doesn't show that they're right.", "quantities": [{"quantity": "the barrier from the start, in eV", "methods_and_checks": [{"for": ["H that leaves", "a proton that strips its H"], "about": "Plane-wave PAW DFT, with waves that fade out about a cutoff of 510 eV and end at 561, the one k-point (¼, ¼, ¼) and 0.01 eV of Gaussian smearing. A learned potential proposed each route, and r²SCAN and HSE06 each relaxed its ends and its elastic band, unless a member's note says otherwise. The other hybrids are single points on HSE06's path, and the other functionals on r²SCAN's. Each member has its own lowest route, so the partner atoms can differ, as well as what the series changes. A route has a start and an end. Each is this route's own local minimum, with the reactants or the products side by side, and their lowest form can lie well under it. Against 10 measured activation energies of H₂'s reaction with dangling bonds and of the H's loss, with zero-point terms, HSE06 was 0.35 eV off on average (16% of their size). That missed our marks, but beat predicting no change between like cases. The others' mean misses were: HISS 0.36 eV (17%), r²SCAN 0.39 eV (18%). At the Si and Ge of a channel, its barriers counted from H₂ in the gas were on average 0.33 eV too low (21%), and its energies to free an H atom 0.48 eV too high (18%). Some of the measured barriers count from H₂ dissolved in the oxide, which could move that first error by 0.1 eV (6%) either way. Those are all in Si, SiGe, SiC or SiO₂, and no other material's, passivant's or step's energy was checked."}, {"for": ["H₂"], "about": "Plane-wave PAW DFT, with waves that fade out about a cutoff of 510 eV and end at 561, the one k-point (¼, ¼, ¼) and 0.01 eV of Gaussian smearing. A learned potential proposed each route, and r²SCAN and HSE06 each relaxed its ends and its elastic band, unless a member's note says otherwise. The other hybrids are single points on HSE06's path, and the other functionals on r²SCAN's. Each member has its own lowest route, so the partner atoms can differ, as well as what the series changes. A route has a start and an end. Each is this route's own local minimum, with the reactants or the products side by side, and their lowest form can lie well under it. A site alone was relaxed once from the clean stack's structure, with no search for lower forms. Against 10 measured activation energies of H₂'s reaction with dangling bonds and of the H's loss, with zero-point terms, HSE06 was 0.35 eV off on average (16% of their size). That missed our marks, but beat predicting no change between like cases. The others' mean misses were: HISS 0.36 eV (17%), r²SCAN 0.39 eV (18%). At the Si and Ge of a channel, its barriers counted from H₂ in the gas were on average 0.33 eV too low (21%), and its energies to free an H atom 0.48 eV too high (18%). Some of the measured barriers count from H₂ dissolved in the oxide, which could move that first error by 0.1 eV (6%) either way. Those are all in Si, SiGe, SiC or SiO₂, and no other material's, passivant's or step's energy was checked."}], "members": [{"member": "H that leaves", "note": "The step is H in the O vacancy → the vacancy + H on a nearby anion, in a cell of charge +1. In r²SCAN another route's end, with the products placed otherwise, lies 0.20 eV under this one's, so the barrier from there is that much higher.", "HSE06": 2.98, "HISS": 3.18, "r²SCAN": 3.05}, {"member": "H₂", "note": "The step is the O vacancy + H₂ → 2 H on its cations. In HSE06 and r²SCAN the start's H₂ is stretched, so it is bound to the site and not free. In HSE06 an atom over 5 Å away moves by over 0.4 Å between the ends, so the energies may include a change in the stack itself.", "HSE06": 0.15, "HISS": 0.21, "r²SCAN": 0.09, "r²SCAN+rVV10": 0.09, "RPBE": 0.13}, {"member": "a proton that strips its H", "note": "The step is H in the O vacancy + H on a nearby anion → the vacancy + H₂, in a cell of charge +2. In HSE06 and r²SCAN the program warned that an end may lie above its minimum, which would make the barrier from it too low. In HSE06 and r²SCAN an atom over 5 Å away moves by over 0.4 Å between the ends, so the energies may include a change in the stack itself. In r²SCAN the path dips at least 0.07 eV under its start on that side of the top, so the barrier from that dip is higher. In r²SCAN another route's start, with the reactants placed otherwise, lies 0.07 eV under this one's, so the barrier from there is that much higher. The two paths differ in whether Hf33–O195 changes, so some of the functionals' spread may come from that.", "HSE06": 0.74, "HISS": 0.88, "r²SCAN": 0.63}], "agreement": {"margin": 0.05, "all methods": {"on_each_member's_sign": {"agree": 3, "disagree": 0}, "on_each_pair's_order": {"agree": 3, "disagree": 0}}, "HISS against HSE06": {"on_each_member's_sign": {"agree": 3, "disagree": 0}, "on_each_pair's_order": {"agree": 3, "disagree": 0}, "mean_difference": 0.133, "mean_absolute_difference_as_percent_of_the_mean_size": 10.3, "mean_absolute_difference_in_changes_between_members_as_percent_of_their_mean_size": 4.9}, "r²SCAN against HSE06": {"on_each_member's_sign": {"agree": 3, "disagree": 0}, "on_each_pair's_order": {"agree": 3, "disagree": 0}, "mean_difference": -0.0333, "mean_absolute_difference_as_percent_of_the_mean_size": 6.2, "mean_absolute_difference_in_changes_between_members_as_percent_of_their_mean_size": 6.4}}}, {"quantity": "the reverse barrier, in eV", "methods_and_checks": [{"for": ["H that leaves", "a proton that strips its H"], "about": "Plane-wave PAW DFT, with waves that fade out about a cutoff of 510 eV and end at 561, the one k-point (¼, ¼, ¼) and 0.01 eV of Gaussian smearing. A learned potential proposed each route, and r²SCAN and HSE06 each relaxed its ends and its elastic band, unless a member's note says otherwise. The other hybrids are single points on HSE06's path, and the other functionals on r²SCAN's. Each member has its own lowest route, so the partner atoms can differ, as well as what the series changes. A route has a start and an end. Each is this route's own local minimum, with the reactants or the products side by side, and their lowest form can lie well under it. Against 10 measured activation energies of H₂'s reaction with dangling bonds and of the H's loss, with zero-point terms, HSE06 was 0.35 eV off on average (16% of their size). That missed our marks, but beat predicting no change between like cases. The others' mean misses were: HISS 0.36 eV (17%), r²SCAN 0.39 eV (18%). At the Si and Ge of a channel, its barriers counted from H₂ in the gas were on average 0.33 eV too low (21%), and its energies to free an H atom 0.48 eV too high (18%). Some of the measured barriers count from H₂ dissolved in the oxide, which could move that first error by 0.1 eV (6%) either way. Those are all in Si, SiGe, SiC or SiO₂, and no other material's, passivant's or step's energy was checked."}, {"for": ["H₂"], "about": "Plane-wave PAW DFT, with waves that fade out about a cutoff of 510 eV and end at 561, the one k-point (¼, ¼, ¼) and 0.01 eV of Gaussian smearing. A learned potential proposed each route, and r²SCAN and HSE06 each relaxed its ends and its elastic band, unless a member's note says otherwise. The other hybrids are single points on HSE06's path, and the other functionals on r²SCAN's. Each member has its own lowest route, so the partner atoms can differ, as well as what the series changes. A route has a start and an end. Each is this route's own local minimum, with the reactants or the products side by side, and their lowest form can lie well under it. A site alone was relaxed once from the clean stack's structure, with no search for lower forms. Against 10 measured activation energies of H₂'s reaction with dangling bonds and of the H's loss, with zero-point terms, HSE06 was 0.35 eV off on average (16% of their size). That missed our marks, but beat predicting no change between like cases. The others' mean misses were: HISS 0.36 eV (17%), r²SCAN 0.39 eV (18%). At the Si and Ge of a channel, its barriers counted from H₂ in the gas were on average 0.33 eV too low (21%), and its energies to free an H atom 0.48 eV too high (18%). Some of the measured barriers count from H₂ dissolved in the oxide, which could move that first error by 0.1 eV (6%) either way. Those are all in Si, SiGe, SiC or SiO₂, and no other material's, passivant's or step's energy was checked."}], "members": [{"member": "H that leaves", "note": "The step is H in the O vacancy → the vacancy + H on a nearby anion, in a cell of charge +1. In r²SCAN another route's end, with the products placed otherwise, lies 0.20 eV under this one's, so the barrier from there is that much higher.", "HSE06": 0.17, "HISS": 0.22, "r²SCAN": 0.15}, {"member": "H₂", "note": "The step is the O vacancy + H₂ → 2 H on its cations. In HSE06 and r²SCAN the start's H₂ is stretched, so it is bound to the site and not free. In HSE06 an atom over 5 Å away moves by over 0.4 Å between the ends, so the energies may include a change in the stack itself.", "HSE06": 1.99, "HISS": 2.17, "r²SCAN": 1.91, "r²SCAN+rVV10": 1.87, "RPBE": 1.77}, {"member": "a proton that strips its H", "note": "The step is H in the O vacancy + H on a nearby anion → the vacancy + H₂, in a cell of charge +2. In HSE06 and r²SCAN the program warned that an end may lie above its minimum, which would make the barrier from it too low. In HSE06 and r²SCAN an atom over 5 Å away moves by over 0.4 Å between the ends, so the energies may include a change in the stack itself. In r²SCAN the path dips at least 0.07 eV under its start on that side of the top, so the barrier from that dip is higher. In r²SCAN another route's start, with the reactants placed otherwise, lies 0.07 eV under this one's, so the barrier from there is that much higher. The two paths differ in whether Hf33–O195 changes, so some of the functionals' spread may come from that.", "HSE06": 0.89, "HISS": 0.93, "r²SCAN": 0.84}], "agreement": {"margin": 0.05, "all methods": {"on_each_member's_sign": {"agree": 3, "disagree": 0}, "on_each_pair's_order": {"agree": 3, "disagree": 0}}, "HISS against HSE06": {"on_each_member's_sign": {"agree": 3, "disagree": 0}, "on_each_pair's_order": {"agree": 3, "disagree": 0}, "mean_difference": 0.09, "mean_absolute_difference_as_percent_of_the_mean_size": 8.9, "mean_absolute_difference_in_changes_between_members_as_percent_of_their_mean_size": 7.7}, "r²SCAN against HSE06": {"on_each_member's_sign": {"agree": 3, "disagree": 0}, "on_each_pair's_order": {"agree": 3, "disagree": 0}, "mean_difference": -0.05, "mean_absolute_difference_as_percent_of_the_mean_size": 4.9, "mean_absolute_difference_in_changes_between_members_as_percent_of_their_mean_size": 3.3}}}, {"quantity": "the reaction energy, in eV", "methods_and_checks": [{"for": ["H that leaves", "a proton that strips its H"], "about": "Plane-wave PAW DFT, with waves that fade out about a cutoff of 510 eV and end at 561, the one k-point (¼, ¼, ¼) and 0.01 eV of Gaussian smearing. A learned potential proposed each route, and r²SCAN and HSE06 each relaxed its ends and its elastic band, unless a member's note says otherwise. The other hybrids are single points on HSE06's path, and the other functionals on r²SCAN's. Each member has its own lowest route, so the partner atoms can differ, as well as what the series changes. A route has a start and an end. Each is this route's own local minimum, with the reactants or the products side by side, and their lowest form can lie well under it. Against 10 measured activation energies of H₂'s reaction with dangling bonds and of the H's loss, with zero-point terms, HSE06 was 0.35 eV off on average (16% of their size). That missed our marks, but beat predicting no change between like cases. The others' mean misses were: HISS 0.36 eV (17%), r²SCAN 0.39 eV (18%). At the Si and Ge of a channel, its barriers counted from H₂ in the gas were on average 0.33 eV too low (21%), and its energies to free an H atom 0.48 eV too high (18%). Some of the measured barriers count from H₂ dissolved in the oxide, which could move that first error by 0.1 eV (6%) either way. Those are all in Si, SiGe, SiC or SiO₂, and no other material's, passivant's or step's energy was checked."}, {"for": ["H₂"], "about": "Plane-wave PAW DFT, with waves that fade out about a cutoff of 510 eV and end at 561, the one k-point (¼, ¼, ¼) and 0.01 eV of Gaussian smearing. A learned potential proposed each route, and r²SCAN and HSE06 each relaxed its ends and its elastic band, unless a member's note says otherwise. The other hybrids are single points on HSE06's path, and the other functionals on r²SCAN's. Each member has its own lowest route, so the partner atoms can differ, as well as what the series changes. A route has a start and an end. Each is this route's own local minimum, with the reactants or the products side by side, and their lowest form can lie well under it. A site alone was relaxed once from the clean stack's structure, with no search for lower forms. Against 10 measured activation energies of H₂'s reaction with dangling bonds and of the H's loss, with zero-point terms, HSE06 was 0.35 eV off on average (16% of their size). That missed our marks, but beat predicting no change between like cases. The others' mean misses were: HISS 0.36 eV (17%), r²SCAN 0.39 eV (18%). At the Si and Ge of a channel, its barriers counted from H₂ in the gas were on average 0.33 eV too low (21%), and its energies to free an H atom 0.48 eV too high (18%). Some of the measured barriers count from H₂ dissolved in the oxide, which could move that first error by 0.1 eV (6%) either way. Those are all in Si, SiGe, SiC or SiO₂, and no other material's, passivant's or step's energy was checked."}], "members": [{"member": "H that leaves", "note": "The step is H in the O vacancy → the vacancy + H on a nearby anion, in a cell of charge +1. In r²SCAN another route's end, with the products placed otherwise, lies 0.20 eV under this one's, so the barrier from there is that much higher.", "HSE06": 2.8, "HISS": 2.96, "r²SCAN": 2.9}, {"member": "H₂", "note": "The step is the O vacancy + H₂ → 2 H on its cations. In HSE06 and r²SCAN the start's H₂ is stretched, so it is bound to the site and not free. In HSE06 an atom over 5 Å away moves by over 0.4 Å between the ends, so the energies may include a change in the stack itself.", "HSE06": -1.84, "HISS": -1.96, "r²SCAN": -1.81, "r²SCAN+rVV10": -1.78, "RPBE": -1.64}, {"member": "a proton that strips its H", "note": "The step is H in the O vacancy + H on a nearby anion → the vacancy + H₂, in a cell of charge +2. In HSE06 and r²SCAN the program warned that an end may lie above its minimum, which would make the barrier from it too low. In HSE06 and r²SCAN an atom over 5 Å away moves by over 0.4 Å between the ends, so the energies may include a change in the stack itself. In r²SCAN the path dips at least 0.07 eV under its start on that side of the top, so the barrier from that dip is higher. In r²SCAN another route's start, with the reactants placed otherwise, lies 0.07 eV under this one's, so the barrier from there is that much higher. The two paths differ in whether Hf33–O195 changes, so some of the functionals' spread may come from that.", "HSE06": -0.15, "HISS": -0.05, "r²SCAN": -0.21}], "agreement": {"margin": 0.05, "all methods": {"on_each_member's_sign": {"agree": 2, "disagree": 0, "too_close_to_tell": 1}, "on_each_pair's_order": {"agree": 3, "disagree": 0}}, "HISS against HSE06": {"on_each_member's_sign": {"agree": 2, "disagree": 0, "too_close_to_tell": 1}, "on_each_pair's_order": {"agree": 3, "disagree": 0}, "mean_difference": 0.0467, "mean_absolute_difference_as_percent_of_the_mean_size": 7.9, "mean_absolute_difference_in_changes_between_members_as_percent_of_their_mean_size": 6.0}, "r²SCAN against HSE06": {"on_each_member's_sign": {"agree": 3, "disagree": 0}, "on_each_pair's_order": {"agree": 3, "disagree": 0}, "mean_difference": 0.0233, "mean_absolute_difference_as_percent_of_the_mean_size": 4.0, "mean_absolute_difference_in_changes_between_members_as_percent_of_their_mean_size": 3.4}}}]}